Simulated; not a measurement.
{"material": "amorphous Ga₀.₇Ti₀.₃O₁.₆₅ on Ge", "family": "amorphous insulators on silicon, germanium and other cubic channels", "design": {"channel": "Ge", "host": "Ga", "guest": "Ti", "share": 0.3, "nitrogen": 0}, "what": "one periodic stack of amorphous Ga₀.₇Ti₀.₃O₁.₆₅ and Ge(001), with two interfaces", "formula": "Ga38Ti16Ge88O105", "method": "A stack is periodic, with two abrupt interfaces on Ge(001), and has no native oxide, interlayer, hydrogen or fixed charge. The insulator has just enough extra anions to take the electrons of the faces' cut bonds. The insulator was melted and quenched between the faces by the learned potential PET-MAD, with every mass set to 25 u, under restraints that keep the channel whole, its back bonds free of anions, the anions apart and the film unpolarised. Then r²SCAN relaxed it for up to about eight steps at one k-point, with the channel's inner planes held, and lined up the two sides by the potentials at their atoms. The insulator's edges are medians over 6 cells of the glass alone, which PET-MAD quenched and r²SCAN relaxed. They are from PBE0 with 1/ε∞ of exact exchange, in one snapshot of PET-MAD's zero-point and 300 K vibrations. The channel's edges are HSE06's at r²SCAN's lattice, with the valence edge raised as spin–orbit coupling raises r²SCAN's. The code is our DFT code, but for the channel's lattice and spin–orbit shift and the glass's ε∞, which are VASP's.", "check_against_measurements": {"summary": "This method failed its check, against internal photoemission from one group on 12 channels and photoemission from seven groups on silicon. Between channels, a change in the insulator's conduction edge over the channel's valence edge was 0.68 eV off (root mean square), where 0.5 was allowed and predicting no change gives 0.70. A change of insulator was 0.69 eV off for electrons, against 0.64, and 0.87 for holes, against 0.92. Without silica, both were about twice as far off as predicting no change. Against internal photoemission, the conduction edges of insulators other than silica lay 0.5 eV too low on silicon, on average, and 0.5 eV too high on germanium. Barriers for holes were 0.7 eV too high on average, and Al₂O₃'s and HfO₂'s on silicon 0.9 to 2.3 eV too high. Nine of the alloy channels weren't compared, SiGe among them. The channel's gap, which the barrier for electrons subtracts, is unchecked, as are the density, the permittivity and the bonds.", "properties": {}}, "caveats": ["The potential feels no long-range field, and it sets where the ions near the interface end up, and so the interface's dipole. Melting eight pairs again in r²SCAN moved their mean barriers by up to 0.7 eV, and the standard errors leave that out.", "A stack has a gap if r²SCAN gives it over 0.3 eV at its one k-point. The others are averaged in, and the mean is unsound if they are the majority.", "By our own rule, a cell is partly crystallised if its cations' strongest Bragg peak is over half a perfect crystal's. Glassy ones have 0.15 to 0.4 of it, and some lie between.", "The hybrid's gaps of these glasses can miss those of real films by about 2 eV either way. Silica's is 9.9 eV against a measured 8.9 (Afanas'ev and Stesmans, 2000)."], "this_stack": {"electron_barrier_ev": 0.838, "hole_barrier_ev": 3.768, "r2scan_gap_at_one_k_point_ev": 0.6}, "mean_of_all_stacks": {"electron_barrier_ev": 1.002, "hole_barrier_ev": 3.605, "percent_with_a_gap": 100.0}, "partly_crystallised": false, "strongest_bragg_peak_of_the_cations": 0.209, "mean_atom_of_the_channel_faces": {"bonds_to_insulator_anions": 2.188, "bonds_to_insulator_cations": 0.062, "bonds_along_the_face": 0.0, "share_with_under_four_bonds": 0.0}, "largest_force_left_ev_angstrom": 0.075, "quench_ps": 14.7, "structure_from_learned_potential": {"lattice_angstrom": [[11.361, 0.0, 0.0], [0.0, 11.361, 0.0], [0.0, 0.0, 32.702]], "sites_fractional": [["Ge", 0.0391, 0.0259, 0.4418], ["Ge", 0.2203, 0.258, 0.4342], ["Ge", 0.9602, 0.5073, 0.456], ["Ge", 0.2925, 0.7629, 0.4281], ["Ge", 0.4941, 0.9817, 0.432], ["Ge", 0.7824, 0.2711, 0.4414], ["Ge", 0.5195, 0.5234, 0.4369], ["Ge", 0.7236, 0.7394, 0.4378], ["Ge", 0.1022, 0.3925, 0.3906], ["Ge", 0.3738, 0.1355, 0.3964], ["Ge", 0.1346, 0.8808, 0.3947], ["Ge", 0.3858, 0.6168, 0.3856], ["Ge", 0.6351, 0.3757, 0.3966], ["Ge", 0.883, 0.1226, 0.3969], ["Ge", 0.6268, 0.8717, 0.3879], ["Ge", 0.8762, 0.6273, 0.3983], ["Ge", 0.9988, 0.2469, 0.3482], ["Ge", 0.2554, 0.0062, 0.3493], ["Ge", 0.0041, 0.7516, 0.3522], ["Ge", 0.247, 0.4949, 0.3472], ["Ge", 0.5043, 0.2529, 0.3512], ["Ge", 0.7556, 0.003, 0.3498], ["Ge", 0.5032, 0.7503, 0.3449], ["Ge", 0.7538, 0.5025, 0.3507], ["Ge", 0.125, 0.125, 0.304], ["Ge", 0.375, 0.375, 0.304], ["Ge", 0.125, 0.625, 0.304], ["Ge", 0.375, 0.875, 0.304], ["Ge", 0.625, 0.125, 0.304], ["Ge", 0.875, 0.375, 0.304], ["Ge", 0.625, 0.625, 0.304], ["Ge", 0.875, 0.875, 0.304], ["Ge", 0.0, 0.0, 0.2606], ["Ge", 0.25, 0.25, 0.2606], ["Ge", 0.0, 0.5, 0.2606], ["Ge", 0.25, 0.75, 0.2606], ["Ge", 0.5, 0.0, 0.2606], ["Ge", 0.75, 0.25, 0.2606], ["Ge", 0.5, 0.5, 0.2606], ["Ge", 0.75, 0.75, 0.2606], ["Ge", 0.125, 0.375, 0.2171], ["Ge", 0.375, 0.125, 0.2171], ["Ge", 0.125, 0.875, 0.2171], ["Ge", 0.375, 0.625, 0.2171], ["Ge", 0.625, 0.375, 0.2171], ["Ge", 0.875, 0.125, 0.2171], ["Ge", 0.625, 0.875, 0.2171], ["Ge", 0.875, 0.625, 0.2171], ["Ge", 0.0, 0.25, 0.1737], ["Ge", 0.25, 0.0, 0.1737], ["Ge", 0.0, 0.75, 0.1737], ["Ge", 0.25, 0.5, 0.1737], ["Ge", 0.5, 0.25, 0.1737], ["Ge", 0.75, 0.0, 0.1737], ["Ge", 0.5, 0.75, 0.1737], ["Ge", 0.75, 0.5, 0.1737], ["Ge", 0.125, 0.125, 0.1303], ["Ge", 0.375, 0.375, 0.1303], ["Ge", 0.125, 0.625, 0.1303], ["Ge", 0.375, 0.875, 0.1303], ["Ge", 0.625, 0.125, 0.1303], ["Ge", 0.875, 0.375, 0.1303], ["Ge", 0.625, 0.625, 0.1303], ["Ge", 0.875, 0.875, 0.1303], ["Ge", 0.0075, 0.9969, 0.0874], ["Ge", 0.251, 0.2478, 0.0865], ["Ge", 0.0016, 0.4986, 0.0883], ["Ge", 0.2567, 0.7476, 0.0864], ["Ge", 0.5024, 0.9977, 0.0859], ["Ge", 0.7491, 0.2521, 0.0873], ["Ge", 0.4969, 0.5055, 0.0852], ["Ge", 0.7476, 0.75, 0.0866], ["Ge", 0.1311, 0.38, 0.0453], ["Ge", 0.3727, 0.1201, 0.0438], ["Ge", 0.133, 0.8721, 0.0441], ["Ge", 0.3911, 0.6433, 0.039], ["Ge", 0.6231, 0.3774, 0.0441], ["Ge", 0.8871, 0.1315, 0.0481], ["Ge", 0.6278, 0.873, 0.0408], ["Ge", 0.8838, 0.6315, 0.0467], ["Ge", 0.9962, 0.2631, 0.0024], ["Ge", 0.268, 0.9785, 0.999], ["Ge", 0.0112, 0.7473, 0.0008], ["Ge", 0.2295, 0.5364, 0.0065], ["Ge", 0.5103, 0.2354, 0.0034], ["Ge", 0.79, 0.9852, 0.0082], ["Ge", 0.4955, 0.7868, 0.9835], ["Ge", 0.7721, 0.4921, 0.0066], ["O", 0.9237, 0.5486, 0.5068], ["O", 0.4526, 0.1736, 0.5037], ["O", 0.1304, 0.9347, 0.5775], ["O", 0.1416, 0.1384, 0.4563], ["Ga", 0.4603, 0.4668, 0.676], ["Ga", 0.515, 0.5524, 0.9021], ["Ti", 0.2611, 0.6044, 0.8442], ["O", 0.6462, 0.9169, 0.7234], ["Ga", 0.6311, 0.044, 0.9452], ["O", 0.7546, 0.8142, 0.4836], ["O", 0.3663, 0.6316, 0.545], ["Ti", 0.7769, 0.8834, 0.7528], ["O", 0.7915, 0.822, 0.8939], ["O", 0.27, 0.4671, 0.9611], ["O", 0.8752, 0.2677, 0.7484], ["Ga", 0.9576, 0.5992, 0.6322], ["O", 0.6159, 0.6466, 0.8691], ["O", 0.9844, 0.866, 0.8265], ["Ti", 0.5096, 0.0247, 0.858], ["O", 0.5881, 0.0121, 0.474], ["O", 0.365, 0.8714, 0.9768], ["O", 0.9074, 0.3591, 0.4556], ["Ti", 0.245, 0.2213, 0.6176], ["Ga", 0.0758, 0.9981, 0.8446], ["O", 0.3708, 0.3401, 0.6977], ["Ti", 0.8591, 0.4248, 0.7715], ["O", 0.7739, 0.056, 0.7721], ["Ga", 0.6363, 0.8908, 0.5095], ["O", 0.1972, 0.9362, 0.8139], ["O", 0.8176, 0.5028, 0.8209], ["Ga", 0.6959, 0.4751, 0.6135], ["O", 0.7354, 0.4703, 0.742], ["O", 0.5584, 0.4601, 0.8201], ["O", 0.1299, 0.1339, 0.8696], ["O", 0.3836, 0.6974, 0.8227], ["O", 0.7738, 0.5396, 0.9552], ["O", 0.6037, 0.1548, 0.7201], ["O", 0.8242, 0.7744, 0.704], ["O", 0.7943, 0.3491, 0.6068], ["O", 0.9903, 0.7581, 0.9447], ["Ti", 0.4697, 0.5132, 0.5435], ["O", 0.5782, 0.3898, 0.646], ["Ga", 0.2821, 0.0023, 0.5639], ["O", 0.9648, 0.518, 0.7481], ["Ga", 0.4148, 0.3645, 0.8098], ["O", 0.445, 0.49, 0.4842], ["O", 0.1212, 0.5197, 0.4565], ["O", 0.1227, 0.3062, 0.735], ["O", 0.0102, 0.9685, 0.4903], ["O", 0.8988, 0.879, 0.9925], ["O", 0.005, 0.7114, 0.5919], ["O", 0.017, 0.2293, 0.9508], ["Ga", 0.518, 0.2781, 0.9047], ["O", 0.344, 0.7234, 0.7262], ["O", 0.4653, 0.2886, 0.9561], ["Ga", 0.1163, 0.8166, 0.7936], ["O", 0.0018, 0.9841, 0.9024], ["O", 0.2599, 0.3373, 0.4813], ["O", 0.9812, 0.1325, 0.6979], ["Ga", 0.6325, 0.782, 0.9044], ["O", 0.7665, 0.7942, 0.799], ["O", 0.2026, 0.0549, 0.9596], ["O", 0.0879, 0.762, 0.74], ["O", 0.2528, 0.1651, 0.5607], ["O", 0.8807, 0.3724, 0.9896], ["O", 0.7095, 0.2817, 0.8139], ["Ga", 0.7278, 0.7415, 0.658], ["Ga", 0.8885, 0.4366, 0.936], ["O", 0.9969, 0.3686, 0.8112], ["O", 0.2357, 0.8194, 0.6512], ["Ga", 0.2158, 0.3847, 0.6979], ["O", 0.3627, 0.0441, 0.8677], ["O", 0.2083, 0.0772, 0.646], ["O", 0.394, 0.2265, 0.627], ["O", 0.0378, 0.4917, 0.92], ["Ga", 0.554, 0.2387, 0.6188], ["Ga", 0.0921, 0.108, 0.9244], ["O", 0.7933, 0.6006, 0.6363], ["O", 0.6126, 0.1195, 0.9935], ["O", 0.4873, 0.5127, 0.7295], ["Ga", 0.983, 0.8144, 0.7], ["O", 0.0809, 0.7296, 0.5171], ["Ti", 0.9483, 0.3435, 0.6152], ["Ga", 0.2851, 0.1886, 0.8606], ["Ga", 0.9804, 0.2949, 0.7063], ["Ti", 0.5642, 0.0163, 0.6894], ["O", 0.1815, 0.3453, 0.645], ["O", 0.0296, 0.1211, 0.7933], ["O", 0.7147, 0.2271, 0.4873], ["O", 0.6008, 0.5327, 0.5741], ["O", 0.1497, 0.4725, 0.8572], ["O", 0.9341, 0.9368, 0.7403], ["Ga", 0.1127, 0.2677, 0.7924], ["O", 0.6108, 0.6651, 0.6878], ["O", 0.8589, 0.3857, 0.8845], ["O", 0.9935, 0.4866, 0.5925], ["Ga", 0.6313, 0.5836, 0.738], ["Ga", 0.896, 0.8965, 0.9318], ["O", 0.3808, 0.3888, 0.5578], ["O", 0.4677, 0.8812, 0.6708], ["O", 0.5186, 0.8197, 0.5371], ["Ga", 0.462, 0.7271, 0.6857], ["Ti", 0.6887, 0.4191, 0.844], ["O", 0.1199, 0.6322, 0.9875], ["O", 0.0166, 0.1935, 0.6139], ["O", 0.5871, 0.1219, 0.899], ["Ga", 0.0584, 0.6559, 0.9095], ["O", 0.4902, 0.2646, 0.7723], ["O", 0.401, 0.9718, 0.6007], ["Ti", 0.9227, 0.097, 0.7536], ["O", 0.7901, 0.0219, 0.9529], ["Ga", 0.4426, 0.2142, 0.722], ["O", 0.2001, 0.6863, 0.8869], ["Ga", 0.0401, 0.0716, 0.6496], ["Ti", 0.2458, 0.5171, 0.4916], ["Ga", 0.3988, 0.6148, 0.7663], ["O", 0.5957, 0.0837, 0.638], ["O", 0.3235, 0.4935, 0.7948], ["O", 0.4031, 0.0693, 0.6995], ["O", 0.6463, 0.0098, 0.5505], ["O", 0.1471, 0.6545, 0.8031], ["Ti", 0.2257, 0.4333, 0.9093], ["O", 0.5559, 0.8655, 0.8593], ["Ti", 0.6393, 0.1742, 0.7792], ["Ga", 0.5721, 0.9478, 0.5968], ["O", 0.4065, 0.857, 0.4509], ["Ga", 0.0973, 0.8229, 0.6179], ["O", 0.9522, 0.4003, 0.6675], ["O", 0.5837, 0.8887, 0.9449], ["O", 0.5316, 0.6793, 0.9411], ["Ga", 0.1075, 0.8837, 0.522], ["O", 0.1608, 0.5088, 0.5359], ["O", 0.0556, 0.6801, 0.6684], ["O", 0.5582, 0.6887, 0.7728], ["Ga", 0.3305, 0.9624, 0.6548], ["O", 0.949, 0.6393, 0.8646], ["O", 0.288, 0.6838, 0.4758], ["O", 0.2756, 0.9044, 0.5191], ["O", 0.6094, 0.4142, 0.899], ["Ga", 0.34, 0.2649, 0.525], ["O", 0.2534, 0.2849, 0.9068], ["O", 0.3658, 0.5104, 0.8847], ["O", 0.0045, 0.9142, 0.6539], ["Ga", 0.098, 0.5982, 0.7528], ["Ga", 0.2335, 0.675, 0.682], ["O", 0.2008, 0.5391, 0.7139], ["O", 0.5968, 0.2393, 0.5661], ["Ti", 0.6037, 0.1543, 0.5198], ["O", 0.2625, 0.2599, 0.8097], ["O", 0.5618, 0.0665, 0.8079], ["Ga", 0.5436, 0.7298, 0.8262], ["Ti", 0.0299, 0.6046, 0.5436], ["O", 0.3793, 0.6029, 0.6573], ["O", 0.6189, 0.6315, 0.456], ["Ga", 0.8645, 0.7707, 0.8445], ["Ga", 0.3795, 0.7743, 0.515], ["O", 0.6701, 0.8504, 0.6246], ["Ti", 0.9729, 0.4696, 0.8551], ["O", 0.4402, 0.2669, 0.8565]]}, "structure_after_r2scan": {"lattice_angstrom": [[11.361, 0.0, 0.0], [0.0, 11.361, 0.0], [0.0, 0.0, 32.702]], "sites_fractional": [["Ge", 0.0285, 0.0328, 0.4374], ["Ge", 0.2083, 0.2625, 0.43], ["Ge", 0.9537, 0.5053, 0.4492], ["Ge", 0.2847, 0.7684, 0.4265], ["Ge", 0.483, 0.9871, 0.4301], ["Ge", 0.7698, 0.2754, 0.4378], ["Ge", 0.5109, 0.5303, 0.4333], ["Ge", 0.713, 0.746, 0.4362], ["Ge", 0.09, 0.3967, 0.3876], ["Ge", 0.3668, 0.1416, 0.3952], ["Ge", 0.1285, 0.8859, 0.3934], ["Ge", 0.3756, 0.6215, 0.3842], ["Ge", 0.6271, 0.3817, 0.3946], ["Ge", 0.8729, 0.1269, 0.3948], ["Ge", 0.6174, 0.8777, 0.3868], ["Ge", 0.8668, 0.6357, 0.3974], ["Ge", 0.9965, 0.2452, 0.3466], ["Ge", 0.2547, 0.0065, 0.3483], ["Ge", 0.0016, 0.7518, 0.3509], ["Ge", 0.2426, 0.492, 0.346], ["Ge", 0.5024, 0.2527, 0.3497], ["Ge", 0.7526, 0.0018, 0.3481], ["Ge", 0.5008, 0.7494, 0.344], ["Ge", 0.7523, 0.5052, 0.3496], ["Ge", 0.125, 0.125, 0.304], ["Ge", 0.375, 0.375, 0.304], ["Ge", 0.125, 0.625, 0.304], ["Ge", 0.375, 0.875, 0.304], ["Ge", 0.625, 0.125, 0.304], ["Ge", 0.875, 0.375, 0.304], ["Ge", 0.625, 0.625, 0.304], ["Ge", 0.875, 0.875, 0.304], ["Ge", 0.0, 0.0, 0.2606], ["Ge", 0.25, 0.25, 0.2606], ["Ge", 0.0, 0.5, 0.2606], ["Ge", 0.25, 0.75, 0.2606], ["Ge", 0.5, 0.0, 0.2606], ["Ge", 0.75, 0.25, 0.2606], ["Ge", 0.5, 0.5, 0.2606], ["Ge", 0.75, 0.75, 0.2606], ["Ge", 0.125, 0.375, 0.2171], ["Ge", 0.375, 0.125, 0.2171], ["Ge", 0.125, 0.875, 0.2171], ["Ge", 0.375, 0.625, 0.2171], ["Ge", 0.625, 0.375, 0.2171], ["Ge", 0.875, 0.125, 0.2171], ["Ge", 0.625, 0.875, 0.2171], ["Ge", 0.875, 0.625, 0.2171], ["Ge", 0.0, 0.25, 0.1737], ["Ge", 0.25, 0.0, 0.1737], ["Ge", 0.0, 0.75, 0.1737], ["Ge", 0.25, 0.5, 0.1737], ["Ge", 0.5, 0.25, 0.1737], ["Ge", 0.75, 0.0, 0.1737], ["Ge", 0.5, 0.75, 0.1737], ["Ge", 0.75, 0.5, 0.1737], ["Ge", 0.125, 0.125, 0.1303], ["Ge", 0.375, 0.375, 0.1303], ["Ge", 0.125, 0.625, 0.1303], ["Ge", 0.375, 0.875, 0.1303], ["Ge", 0.625, 0.125, 0.1303], ["Ge", 0.875, 0.375, 0.1303], ["Ge", 0.625, 0.625, 0.1303], ["Ge", 0.875, 0.875, 0.1303], ["Ge", 0.0036, 0.998, 0.0872], ["Ge", 0.2485, 0.2496, 0.0863], ["Ge", 0.9995, 0.4987, 0.0876], ["Ge", 0.2532, 0.7499, 0.0856], ["Ge", 0.4996, 0.9994, 0.0853], ["Ge", 0.7457, 0.2537, 0.087], ["Ge", 0.4951, 0.5058, 0.0848], ["Ge", 0.7445, 0.7521, 0.086], ["Ge", 0.1258, 0.3778, 0.0432], ["Ge", 0.366, 0.1191, 0.0425], ["Ge", 0.1231, 0.8707, 0.0426], ["Ge", 0.3818, 0.6385, 0.0376], ["Ge", 0.6157, 0.3743, 0.0423], ["Ge", 0.8784, 0.1285, 0.0471], ["Ge", 0.6201, 0.872, 0.0389], ["Ge", 0.8754, 0.6276, 0.0456], ["Ge", 0.9871, 0.2595, 0.0023], ["Ge", 0.2579, 0.9783, 0.9981], ["Ge", 0.0006, 0.7418, 0.9998], ["Ge", 0.2203, 0.5348, 0.0039], ["Ge", 0.5009, 0.2337, 0.0009], ["Ge", 0.7786, 0.9853, 0.0061], ["Ge", 0.4806, 0.7826, 0.9832], ["Ge", 0.7642, 0.4878, 0.0051], ["O", 0.9157, 0.5479, 0.5006], ["O", 0.4351, 0.173, 0.5022], ["O", 0.1075, 0.9419, 0.5724], ["O", 0.1345, 0.1406, 0.4525], ["Ga", 0.4331, 0.4698, 0.6713], ["Ga", 0.488, 0.55, 0.8997], ["Ti", 0.2317, 0.6013, 0.84], ["O", 0.6223, 0.9159, 0.7186], ["Ga", 0.6149, 0.0382, 0.9418], ["O", 0.7426, 0.816, 0.4834], ["O", 0.3674, 0.6471, 0.5427], ["Ti", 0.7508, 0.8863, 0.7492], ["O", 0.769, 0.8144, 0.8916], ["O", 0.2577, 0.4686, 0.957], ["O", 0.845, 0.2735, 0.7433], ["Ga", 0.9324, 0.6088, 0.6259], ["O", 0.5861, 0.6424, 0.8648], ["O", 0.9595, 0.8603, 0.8258], ["Ti", 0.4836, 0.0202, 0.855], ["O", 0.5794, 0.0199, 0.4712], ["O", 0.3516, 0.869, 0.9756], ["O", 0.8973, 0.3581, 0.4522], ["Ti", 0.2205, 0.2267, 0.6129], ["Ga", 0.0616, 0.9736, 0.8508], ["O", 0.3452, 0.3416, 0.6927], ["Ti", 0.8309, 0.4283, 0.7676], ["O", 0.7459, 0.0562, 0.7681], ["Ga", 0.6309, 0.9041, 0.5072], ["O", 0.1721, 0.9275, 0.8135], ["O", 0.7858, 0.4944, 0.8184], ["Ga", 0.6744, 0.4815, 0.6097], ["O", 0.7064, 0.4726, 0.7382], ["O", 0.5263, 0.4574, 0.8124], ["O", 0.1053, 0.1231, 0.8683], ["O", 0.3541, 0.6946, 0.8177], ["O", 0.7598, 0.5263, 0.9527], ["O", 0.577, 0.1493, 0.7155], ["O", 0.7998, 0.7784, 0.6994], ["O", 0.7724, 0.3557, 0.6032], ["O", 0.9634, 0.7439, 0.9438], ["Ti", 0.4581, 0.5207, 0.5388], ["O", 0.5527, 0.3989, 0.6408], ["Ga", 0.2581, 0.0117, 0.5594], ["O", 0.9337, 0.5232, 0.7434], ["Ga", 0.3831, 0.3582, 0.8048], ["O", 0.4337, 0.4981, 0.4803], ["O", 0.1145, 0.5312, 0.4532], ["O", 0.0964, 0.3116, 0.7296], ["O", 0.9928, 0.9765, 0.4857], ["O", 0.889, 0.879, 0.9914], ["O", 0.9826, 0.7193, 0.5862], ["O", 0.9993, 0.2224, 0.9501], ["Ga", 0.491, 0.2716, 0.9015], ["O", 0.3146, 0.7221, 0.7223], ["O", 0.4488, 0.2868, 0.9539], ["Ga", 0.0873, 0.8143, 0.7905], ["O", 0.9936, 0.967, 0.9049], ["O", 0.2486, 0.3433, 0.4771], ["O", 0.9516, 0.1391, 0.6925], ["Ga", 0.6083, 0.776, 0.9016], ["O", 0.7445, 0.7925, 0.7951], ["O", 0.196, 0.0549, 0.9575], ["O", 0.0587, 0.7655, 0.7363], ["O", 0.2286, 0.174, 0.5559], ["O", 0.8746, 0.3702, 0.989], ["O", 0.6734, 0.2741, 0.8102], ["Ga", 0.7002, 0.7492, 0.655], ["Ga", 0.8763, 0.4238, 0.9344], ["O", 0.9718, 0.3719, 0.8056], ["O", 0.2085, 0.8243, 0.6464], ["Ga", 0.1903, 0.3882, 0.6926], ["O", 0.3364, 0.0406, 0.864], ["O", 0.1821, 0.0833, 0.641], ["O", 0.37, 0.2357, 0.6204], ["O", 0.0233, 0.4871, 0.9183], ["Ga", 0.5317, 0.2451, 0.6142], ["Ga", 0.0777, 0.1029, 0.9246], ["O", 0.768, 0.6122, 0.6306], ["O", 0.6039, 0.1212, 0.9885], ["O", 0.4592, 0.5167, 0.7246], ["Ga", 0.9573, 0.8205, 0.6955], ["O", 0.0612, 0.7366, 0.5114], ["Ti", 0.9266, 0.3507, 0.6106], ["Ga", 0.2573, 0.1848, 0.8572], ["Ga", 0.9519, 0.301, 0.7019], ["Ti", 0.5428, 0.0108, 0.6812], ["O", 0.1565, 0.3518, 0.6393], ["O", 0.0056, 0.1286, 0.7845], ["O", 0.6981, 0.235, 0.4838], ["O", 0.5926, 0.5385, 0.5673], ["O", 0.1262, 0.4691, 0.8536], ["O", 0.906, 0.9408, 0.7354], ["Ga", 0.0872, 0.2709, 0.7864], ["O", 0.5846, 0.6678, 0.6836], ["O", 0.8505, 0.3736, 0.8824], ["O", 0.9719, 0.4942, 0.5876], ["Ga", 0.6033, 0.5866, 0.7342], ["Ga", 0.8753, 0.8848, 0.9315], ["O", 0.3623, 0.3998, 0.5519], ["O", 0.436, 0.8802, 0.6675], ["O", 0.5055, 0.8446, 0.5376], ["Ga", 0.4346, 0.7276, 0.6827], ["Ti", 0.6515, 0.4139, 0.8381], ["O", 0.1141, 0.6344, 0.9842], ["O", 0.992, 0.2, 0.6086], ["O", 0.5616, 0.1152, 0.8958], ["Ga", 0.0338, 0.65, 0.907], ["O", 0.459, 0.2593, 0.767], ["O", 0.3754, 0.9786, 0.5966], ["Ti", 0.8948, 0.1024, 0.7483], ["O", 0.7739, 0.0135, 0.9496], ["Ga", 0.4192, 0.2124, 0.7153], ["O", 0.1695, 0.6873, 0.8812], ["Ga", 0.0135, 0.079, 0.6446], ["Ti", 0.2351, 0.5229, 0.4878], ["Ga", 0.3699, 0.6135, 0.7626], ["O", 0.5711, 0.0946, 0.6335], ["O", 0.2941, 0.4898, 0.7898], ["O", 0.38, 0.0709, 0.6914], ["O", 0.6373, 0.0221, 0.5484], ["O", 0.119, 0.6515, 0.7982], ["Ti", 0.2033, 0.4316, 0.9069], ["O", 0.5299, 0.8613, 0.8566], ["Ti", 0.6073, 0.1658, 0.7748], ["Ga", 0.5425, 0.9426, 0.5877], ["O", 0.4016, 0.8589, 0.4508], ["Ga", 0.0716, 0.8311, 0.6128], ["O", 0.9286, 0.4064, 0.6629], ["O", 0.5668, 0.8831, 0.9427], ["O", 0.5109, 0.6736, 0.9384], ["Ga", 0.0886, 0.8896, 0.5169], ["O", 0.1508, 0.5216, 0.5328], ["O", 0.029, 0.6873, 0.6633], ["O", 0.5301, 0.6898, 0.7692], ["Ga", 0.3038, 0.9667, 0.6505], ["O", 0.9232, 0.6312, 0.8617], ["O", 0.276, 0.6913, 0.4743], ["O", 0.2577, 0.9117, 0.5153], ["O", 0.5793, 0.4104, 0.893], ["Ga", 0.3241, 0.2708, 0.5214], ["O", 0.2286, 0.282, 0.9035], ["O", 0.3393, 0.5112, 0.8802], ["O", 0.9789, 0.9211, 0.6492], ["Ga", 0.069, 0.6003, 0.7475], ["Ga", 0.2066, 0.6788, 0.677], ["O", 0.1691, 0.5421, 0.7077], ["O", 0.5787, 0.2537, 0.5619], ["Ti", 0.5895, 0.1632, 0.5171], ["O", 0.2337, 0.2576, 0.8065], ["O", 0.5304, 0.0584, 0.8037], ["Ga", 0.513, 0.728, 0.8229], ["Ti", 0.0142, 0.6096, 0.5379], ["O", 0.3517, 0.6061, 0.6527], ["O", 0.6082, 0.6383, 0.4532], ["Ga", 0.8377, 0.7642, 0.8416], ["Ga", 0.3684, 0.7871, 0.5122], ["O", 0.6355, 0.8715, 0.6275], ["Ti", 0.9505, 0.4637, 0.852], ["O", 0.4133, 0.2626, 0.8527]]}, "definitions": "The barrier for holes is the channel's valence edge less the insulator's, and that for electrons is the insulator's conduction edge less the channel's. By our own rule, the glass's valence edge passes over one filled level for every 20 anions, which in oxides usually puts it 0.2 to 0.7 eV under the highest, and with nitrogen can put it further. Its conduction edge passes over up to as many empty levels that are spread over fewer than ten atoms.", "run_times": ["r²SCAN and HSE06 on the channel's crystal in our DFT code (8 atoms): 44 s on 16 vCPUs (Intel Xeon).", "melt, quench and vibrations of the glass with PET-MAD, 6 runs (114 atoms): 1,312 to 3,942 s each on 4 vCPUs (AMD EPYC, Intel Xeon).", "r²SCAN relaxation of the glass in our DFT code, 6 runs (114 atoms): 257 to 960 s each on 16 vCPUs (AMD EPYC, Intel Xeon).", "levels of the glass in our DFT code, once with HSE06 and twice with dielectric-dependent PBE0, 6 runs (114 atoms): 387 to 901 s each on 16 vCPUs (AMD EPYC, Intel Xeon).", "melt and quench of the insulator on the channel with PET-MAD, 10 runs (247 atoms): 592 to 2,670 s each on 16 vCPUs (AMD EPYC, Intel Xeon).", "r²SCAN relaxation of the stack in our DFT code, 10 runs (247 atoms): 220 to 1,071 s each on 16 vCPUs (AMD EPYC, Intel Xeon)."]}